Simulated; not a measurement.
{"formula": "C16H19NO3S", "space_group": "P1", "property": "orbital make-up of the electronic states", "method": {"name": "r²SCAN+rVV10, with Löwdin's projections of the states", "program": "our DFT code", "known_error": "In our tests on 61 crystals, our DFT code and VASP agreed within 0.05 eV on a centre and 1 point on a share nine times in ten, but another choice of orbitals often changes a share by 10 to 60% of itself, and typically moves a centre by 0.1 eV, or by 0.3 for an early metal's d and 0.7 for a metal's p."}, "notes": ["Our DFT code projects the states on free atoms' orbitals, made orthogonal by Löwdin's method, and our own script averages over energy, so counts and shares are approximate.", "A shell's centre is the mean energy of the middle 80% of its filled states, over all its element's atoms, and its marks are the means around their 10% and 90% points. Its count includes its share of the bonds, so a formally empty shell has one too.", "Energies are from the valence-band top, and states are counted down to −12 eV. A shell may have gaps between its marks, so its centre is a mean and needn't be a level. Weight in a distant band can pull a mark far out, and the centre too.", "The shares of the highest filled and the lowest empty state are means over any states that are degenerate with them. Those within 0.3 eV can differ, since a flatter band nearby can outweigh that state.", "The rest of the states lies in shells that aren't named, such as most elements' outer s, or in no orbital, as between the atoms.", "The remaining notes are on the crystal's structure and ground state.", "In a crystal of molecules, the gap in r²SCAN+rVV10 was typically 35 to 45% narrower than by G₀W₀ in our tests."], "caution": "Some of these results are doubtful; see the notes after them.", "values": {"filled_shells": {"C 2p": {"electrons_per_atom": 2.8, "centre_eV": -5.26, "lower_mark_eV": -9.4, "upper_mark_eV": -2.0}, "H 1s": {"electrons_per_atom": 0.7, "centre_eV": -5.62, "lower_mark_eV": -10.3, "upper_mark_eV": -2.7}, "O 2p": {"electrons_per_atom": 4.6, "centre_eV": -3.53, "lower_mark_eV": -7.4, "upper_mark_eV": -0.6}, "N 2p": {"electrons_per_atom": 3.4, "centre_eV": -5.0, "lower_mark_eV": -10.5, "upper_mark_eV": -0.3}, "S 3p": {"electrons_per_atom": 3.9, "centre_eV": -2.67, "lower_mark_eV": -6.6, "upper_mark_eV": -0.1}}, "shares_within_0.3_eV_of_the_valence_band_top_percent": {"S 3p": 36, "C 2p": 33, "O 2p": 13, "N 2p": 10, "H 1s": 6, "the rest": 2}, "shares_within_0.3_eV_of_the_conduction_band_bottom_percent": {"C 2p": 72, "O 2p": 18, "S 3p": 4, "H 1s": 3, "the rest": 4}, "shares_of_the_highest_filled_state_percent": {"S 3p": 50, "C 2p": 42, "H 1s": 3, "O 2p": 3, "N 2p": 1, "the rest": 1}, "shares_of_the_lowest_empty_state_percent": {"C 2p": 72, "O 2p": 18, "S 3p": 3, "H 1s": 3, "the rest": 4}}, "structure": {"cell": {"a": 7.362, "b": 7.896, "c": 12.734, "alpha": 99.73, "beta": 89.33, "gamma": 98.78}, "sites": [["C", "1a", 0, 0, 0], ["C", "1a", -0.0014, 0.1458, 0.1931], ["C", "1a", -0.0038, 0.4393, 0.46], ["C", "1a", 0.0211, 0.3009, 0.2767], ["C", "1a", 0.0282, 0.1682, 0.0785], ["C", "1a", 0.0398, 0.6013, 0.4301], ["C", "1a", 0.071, 0.4667, 0.2494], ["C", "1a", 0.0859, 0.5993, 0.7501], ["C", "1a", 0.0793, 0.6164, 0.3246], ["C", "1a", 0.1226, 0.7793, 0.8199], ["C", "1a", 0.1391, 0.8816, 0.015], ["C", "1a", 0.1622, 0.482, 0.8176], ["C", "1a", 0.1595, 0.5781, 0.931], ["C", "1a", 0.4305, 0.1274, 0.3627], ["C", "1a", 0.4825, -0.0141, 0.5434], ["C", "1a", 0.4893, 0.8371, 0.4668], ["C", "1a", 0.5128, 0.9746, 0.6521], ["C", "1a", 0.5202, 0.1295, 0.7356], ["C", "1a", 0.5215, 0.6824, 0.4953], ["C", "1a", 0.5432, 0.8154, 0.6784], ["C", "1a", 0.5472, 0.6694, 0.6016], ["C", "1a", 0.5462, 0.7908, 0.1271], ["C", "1a", 0.5532, 0.2727, 0.9306], ["C", "1a", 0.5622, 0.3487, 0.1192], ["C", "1a", 0.5746, 0.7104, 0.0126], ["C", "1a", 0.5843, 0.1206, 0.8462], ["C", "1a", 0.6199, 0.6734, 0.1959], ["C", "1a", 0.6811, 0.5234, 0.1166], ["C", "1a", 0.6779, 0.4417, 0.9199], ["C", "1a", 0.9317, 0.138, 0.5674], ["C", "1a", 0.9822, 0.8989, 0.8146], ["C", "1a", 0.9865, 0.2858, 0.3852], ["H", "1a", 0.0673, 0.2009, 0.5986], ["H", "1a", 0.0443, 0.7171, 0.4902], ["H", "1a", 0.0865, 0.3504, 0.8108], ["H", "1a", 0.1027, 0.4783, 0.1674], ["H", "1a", 0.1123, 0.7434, 0.3013], ["H", "1a", 0.1131, 0.8296, 0.0886], ["H", "1a", 0.1525, 0.5991, 0.6732], ["H", "1a", 0.1645, 0.2402, 0.0683], ["H", "1a", 0.2589, 0.8478, 0.8043], ["H", "1a", 0.2788, 0.9557, 0.0177], ["H", "1a", 0.3052, 0.4691, 0.7986], ["H", "1a", 0.3131, 0.0278, 0.3356], ["H", "1a", 0.3995, 0.7943, 0.1373], ["H", "1a", 0.409, 0.2942, 0.9301], ["H", "1a", 0.4172, 0.3678, 0.1211], ["H", "1a", 0.407, 0.2477, 0.3374], ["H", "1a", 0.47, 0.8417, 0.3835], ["H", "1a", 0.5202, 0.0016, 0.8731], ["H", "1a", 0.5127, 0.6208, 0.2468], ["H", "1a", 0.5257, 0.5702, 0.4334], ["H", "1a", 0.5587, 0.0901, 0.3292], ["H", "1a", 0.5619, 0.8051, 0.7612], ["H", "1a", 0.5676, 0.547, 0.6239], ["H", "1a", 0.5946, 0.2974, 0.1901], ["H", "1a", 0.6174, 0.9247, 0.1416], ["H", "1a", 0.6412, 0.4909, 0.8493], ["H", "1a", 0.7318, 0.1112, 0.8437], ["H", "1a", 0.7344, 0.7436, 0.2467], ["H", "1a", 0.8206, 0.417, 0.9146], ["H", "1a", 0.8254, 0.512, 0.1281], ["H", "1a", 0.8253, 0.2164, 0.5952], ["H", "1a", 0.8438, 0.8289, 0.8247], ["H", "1a", 0.8604, 0.9303, 0.0058], ["H", "1a", 0.8972, 0.0125, 0.5935], ["H", "1a", 0.9323, 0.2508, 0.0577], ["H", "1a", 0.9376, 0.5603, 0.7367], ["H", "1a", 0.9884, 0.9466, 0.7388], ["H", "1a", 0.9675, 0.4328, 0.5425], ["O", "1a", 0.0191, 0.0481, 0.896], ["O", "1a", 0.188, 0.5229, 0.0129], ["O", "1a", 0.4816, 0.2656, 0.7136], ["O", "1a", 0.5311, 0.762, 0.932], ["O", "1a", 0.5929, 0.2221, 0.0302], ["O", "1a", 0.9503, 1.0009, 0.2165], ["N", "1a", 0.1224, 0.7391, 0.927], ["N", "1a", 0.6588, 0.5702, 0.0126], ["S", "1a", 0.4445, 0.182, 0.5062], ["S", "1a", 0.9327, 0.0815, 0.424]], "relaxed_in": "r²SCAN+rVV10", "starting_structure": "a measured one from the Crystallography Open Database"}, "ground_state": {"method": "r²SCAN+rVV10", "program": "our DFT code", "energy_above_hull_meV_per_atom": 169, "magnetic_order": "none"}, "notes_on_the_results": {"notes": ["What a shell has below the lowest energy that is counted, as in the 2s bands of N, O and F, is left out, so its count can be short. That limit may run through a band here, so the marks and centres of H 1s and N 2p may depend on it.", "The remaining notes are on the crystal's structure and ground state.", "Its volume ends 6% smaller than in the measured structure from which it began. The calculation leaves out thermal and zero-point expansion."]}, "run_times": {"this_property": ["Our DFT code, r²SCAN+rVV10 single point with density of states (80 atoms, 48 k-points, 320-point k-mesh for the density of states): 16 min on 16 vCPUs (Intel Xeon)."]}}